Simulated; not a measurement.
{"formula": "CaNiAl6", "space_group": "P4/mmm", "property": "relaxed structure and formation energy", "method": {"name": "r²SCAN", "program": "dft", "known_error": "On alloys and other crystals with few anions or none in our tests, it missed measured formation enthalpies by 0.05 eV per atom and volumes by 1.5% on average. Its competing phases and elements may have used one too. Put on one zero, their energies agreed within 0.13 meV per atom in nine of ten, but about one magnetic run in fifty ended in another state."}, "notes": ["A learned potential took the relaxation's first steps, and DFT finished it. No distortion of lower symmetry was looked for, except any that an order of spins or orbitals brings, so the crystal may be unstable against one.", "The hull is built from a list of measured and predicted phases of these elements, in the same method. Most of those were relaxed by a learned potential and then loosely by DFT, which in a few left the potential's cell as it was.", "In our tests the cohesive energies of 22 transition metals missed by 0.4 eV per atom on average, and a compound carries its elements' errors in proportion.", "The states at the Fermi level are averaged over about 0.1 eV.", "A label such as Al1 counts that element's sites, in the structure's order.", "The formation energy is relative to fcc Ca, ferromagnetic fcc Ni and fcc Al.", "Our list of phases has no other structure of this formula, so none was compared."], "values": {"formation_energy_eV_per_atom": -0.334, "energy_above_hull_meV_per_atom": 13, "cohesive_energy_eV_per_atom": 3.87, "band_gap_eV": 0.0, "states_at_fermi_level_per_eV_per_atom": 0.32, "unenhanced_sommerfeld_coefficient_mJ_per_K2_per_mol_of_atoms": 0.76, "density_g_per_cm3": 2.96, "volume_Å3_per_atom": 18.3, "magnetic_order": "none", "dimensions_of_bonding": 3, "is_polar": false, "nearest_neighbours_Å": {"Ni–Al": 2.47, "Al–Al": 2.53, "Ca–Al": 3.19}, "neighbours": {"Ca": "16 Al (8 at 3.19 and 8 at 3.58 Å)", "Ni": "8 Al at 2.47 Å [cube]", "Al1": "5 Al (1 at 2.53 and 4 at 2.65 Å) and 4 Ca at 3.19 Å", "Al2": "2 Ni at 2.47 Å, 7 Al (2 at 2.65, 1 at 2.68 and 4 at 2.93 Å) and 2 Ca at 3.58 Å"}, "lowest_mixture_of_other_formulas": [{"formula": "CaNi2Al8", "space_group": "Pbam", "share_of_atoms": 0.688, "formation_energy_eV_per_atom": -0.405, "structure_is_from": "the Materials Project"}, {"formula": "CaAl2", "space_group": "Fd-3m", "share_of_atoms": 0.188, "formation_energy_eV_per_atom": -0.363, "structure_is_from": "the Materials Project"}, {"formula": "Al", "share_of_atoms": 0.125}], "energy_above_that_mixture_meV_per_atom": 13}, "structure": {"cell": {"a": 4.148, "c": 8.51}, "sites": [["Ca", "1a", 0, 0, 0], ["Ni", "1b", 0, 0, 0.5], ["Al", "2h", 0.5, 0.5, 0.1488], ["Al", "4i", 0, 0.5, 0.3426]], "relaxed_in": "r²SCAN", "before_relaxation": {"source": "a calculated one from the Alexandria database", "space_group": "P4/mmm", "cell": {"a": 4.119, "c": 8.746}, "sites": [["Ca", "1a", 0, 0, 0], ["Ni", "1b", 0, 0, 0.5], ["Al", "2h", 0.5, 0.5, 0.1466], ["Al", "4i", 0, 0.5, 0.3421]]}}, "notes_on_the_results": {"notes": ["The relaxed crystal is itself among the listed phases, one from Alexandria.", "No moments survive from a start with parallel spins."]}, "run_times": {"relaxation_and_ground_state": ["The learned potential PET-OMat, first guess at the structure, which DFT may not use (8 atoms): 9 s on 4 vCPUs (AMD EPYC).", "r²SCAN single point, 4 runs (8 atoms): from 5 s (216 k-points, light settings) to 10 s (216 k-points, spin-polarised, light settings) on 4 vCPUs (AMD EPYC), summing to 33 s.", "r²SCAN relaxation (8 atoms, 294 k-points, 6 steps): 14 s on 4 vCPUs (AMD EPYC).", "r²SCAN relaxation (8 atoms, 576 k-points, 4 steps): 8 s on 16 vCPUs (AMD EPYC).", "r²SCAN single point with band energies (8 atoms, 294 k-points, bands at 160 k-points): 12 s on 4 vCPUs (AMD EPYC).", "Together these used 6.7 vCPU-minutes."]}}